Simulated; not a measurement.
{"formula": "FeTaSe2", "space_group": "P2_1/c", "property": "orbital make-up of the electronic states", "method": {"name": "r²SCAN+rVV10, with Löwdin's projections of the states", "program": "our DFT code", "known_error": "In our tests on 61 crystals, our DFT code and VASP agreed within 0.05 eV on a centre and 1 point on a share nine times in ten, but another choice of orbitals often changes a share by 10 to 60% of itself, and typically moves a centre by 0.1 eV, or by 0.3 for an early metal's d and 0.7 for a metal's p."}, "notes": ["Our DFT code projects the states on free atoms' orbitals, made orthogonal by Löwdin's method, and our own script averages over energy, so counts and shares are approximate.", "A shell's centre is the mean energy of the middle 80% of its filled states, over all its element's atoms, and its marks are the means around their 10% and 90% points. Its count includes its share of the bonds, so a formally empty shell has one too.", "Energies are from the Fermi level, and states are counted down to −12 eV, or −17 for Ta 5d and Se 4p. A shell may have gaps between its marks, so its centre is a mean and needn't be a level. Weight in a distant band can pull a mark far out, and the centre too.", "Densities of states are of both spins, and are converged to about 5%, except beside narrow peaks and in dips. Those at the Fermi level are averaged over about 0.1 eV, so beside a steep edge they take in its tail.", "The rest of the states lies in shells that aren't named, such as most elements' outer s, or in no orbital, as between the atoms. Most metals' empty p shells aren't projected on, so their neighbours' counts and shares take in part of that weight.", "These states are calculated without spin–orbit coupling, which would split Se 4p and Ta 5d.", "The remaining notes are on the crystal's structure and ground state.", "r²SCAN+rVV10 can give a metal moments that are too large, or that the real one lacks, and can choose the wrong order.", "r²SCAN puts the magnetic metals Cr, Fe and Co too low in energy beside many of their compounds, so this crystal's energy above the hull may be too high."], "caution": "The crystal's structure or ground state is in some doubt; see the notes after the results.", "values": {"filled_shells": {"Fe 3d": {"electrons_per_atom": 6.7, "centre_eV": -2.79, "lower_mark_eV": -5.1, "upper_mark_eV": -1.0}, "Ta 5d": {"electrons_per_atom": 4.1, "centre_eV": -3.29, "lower_mark_eV": null, "upper_mark_eV": -0.7}, "Se 4p": {"electrons_per_atom": 4.4, "centre_eV": -4.33, "lower_mark_eV": -6.4, "upper_mark_eV": -1.8}}, "states_at_the_fermi_level_per_eV_per_atom": 0.15, "mean_states_per_eV_per_atom_in_ranges_from_the_fermi_level": {"−1.5 to 0 eV": 0.54, "−0.3 to 0 eV": 0.28, "0 to 0.3 eV": 0.34, "0 to 1.5 eV": 0.65}, "shares_at_the_fermi_level_percent": {"Ta 5d": 61, "Fe 3d": 19, "Se 4p": 15, "the rest": 5}, "states_at_the_fermi_level_per_eV_per_atom_of_its_element": {"Fe 3d": 0.12, "Ta 5d": 0.37, "Se 4p": 0.045}}, "structure": {"cell": {"a": 7.554, "b": 6.097, "c": 7.866, "beta": 117.56}, "sites": [["Fe", "4e", 0.1191, 0.14, 0.0649], ["Ta", "4e", 0.0293, 0.5329, 0.8303], ["Se", "4e", 0.2254, 0.7521, 0.6523], ["Se", "4e", 0.3077, 0.238, 0.8972]], "relaxed_in": "r²SCAN+rVV10", "starting_structure": "a calculated one from the Alexandria database"}, "ground_state": {"method": "r²SCAN+rVV10", "program": "our DFT code", "energy_above_hull_meV_per_atom": 165, "magnetic_order": "antiferromagnetic", "kind_of_order_is_decided_in_this_method": false}, "notes_on_the_results": {"notes": ["Part of Ta 5d lies far down, among the s bands, which pull its lower mark down to −8.2 eV, so that isn't given as a value.", "Within 1.5 eV of the Fermi level the density of states, per eV and atom and averaged over about 0.1 eV, is highest (1.02) at −1.40 eV. It stays above half of that from −2.43 to −0.93 eV, which reaches beyond those 1.5 eV. Within 1.5 eV of the Fermi level it is lowest (0.15) at the Fermi level.", "The remaining notes are on the crystal's structure and ground state.", "The magnetic order is undecided, since the lowest states are too close to rank with confidence.", "The ground state's bands, in r²SCAN+rVV10, touch or overlap only slightly, and that functional can close a real gap."]}, "run_times": {"this_property": ["Our DFT code, r²SCAN+rVV10 single point with density of states (32 atoms, 90 k-points, 495-point k-mesh for the density of states, spin-polarised): 6.9 min on 16 vCPUs (Intel Xeon)."]}}